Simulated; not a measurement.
{"formula": "GdHICl", "space_group": "P-3m1", "property": "magnetic ground state among collinear orders", "method": {"name": "r²SCAN+rVV10", "program": "dft", "known_error": "On compounds whose moments are Gd's in our tests, it told rightly whether a magnet has a net moment or is an antiferromagnet in 74 of 88, and gave a net moment to 14 of the 68 antiferromagnets. Its competing phases and elements may have used any of our builds. Put on one zero, their energies agreed within 0.13 meV per atom in nine of ten, but about one magnetic run in fifty ended in another state."}, "notes": ["The moments are spins alone, and a site's is that within a sphere whose radius is about 0.4 of its atom's shortest bond.", "The values with spin–orbit coupling rest on a further run, with no atom moved and the spins started along c. All the others leave it out.", "The gap of a halide in r²SCAN+rVV10 is typically 25 to 35% too narrow, by our tests.", "With spin–orbit coupling a gap in r²SCAN+rVV10 is usually too narrow, so it needn't be nearer the real one than the gap without.", "The nearest spins form triangles, whose three spins can't all be opposed. So a non-collinear order, which this search leaves out, may be lower."], "caution": "Some of these results are doubtful; see the notes after them.", "values": {"magnetic_order": "antiferromagnetic", "kind_of_order_is_decided_in_this_method": true, "net_moment_μB_per_formula_unit": 0.0, "site_moments_μB": {"Gd": [6.87, -6.87]}, "with_spin_orbit": {"sizes_of_spin_moments_μB": {"Gd": 6.84}}, "without_it_on_the_same_k_points": {"sizes_of_spin_moments_μB": {"Gd": 6.87}}, "list_of_orders": [{"order": "the ground state's order (spins opposed in 2/3 of the Gd–Gd pairs at 3.91 Å, all at 6.27 Å, 1/3 at 6.78 Å and all at 7.87 Å)", "energy_meV_per_magnetic_atom": -3.1}, {"order": "spins opposed in 2/3 of the Gd–Gd pairs at 3.91 Å, none at 6.27 Å, 1/3 at 6.78 Å and none at 7.87 Å", "energy_meV_per_magnetic_atom": -3.1}, {"order": "spins opposed in 2/3 of the Gd–Gd pairs at 3.91 Å, none at 6.27 Å, 2/3 at 6.78 Å and none at 7.87 Å", "energy_meV_per_magnetic_atom": -3.0}, {"order": "spins opposed in 2/3 of the Gd–Gd pairs at 3.91 Å, all at 6.27 Å, 2/3 at 6.78 Å and none at 7.87 Å", "energy_meV_per_magnetic_atom": -3.0}, {"order": "parallel spins", "energy_meV_per_magnetic_atom": 0}]}, "structure": {"cell": {"a": 3.912, "c": 14.139}, "sites": [["Gd", "2c", 0, 0, 0.2217], ["H", "2d", "1/3", "2/3", 0.2257], ["I", "2d", "1/3", "2/3", 0.6245], ["Cl", "2d", "1/3", "2/3", 0.8977]], "relaxed_in": "r²SCAN+rVV10", "starting_structure": "a calculated one from the Open Quantum Materials Database"}, "ground_state": {"method": "r²SCAN+rVV10", "program": "dft", "energy_above_hull_meV_per_atom": 11}, "notes_on_the_results": {"notes": ["By their coarse meshes of k-points, the list's energies can be several meV off.", "Spins are opposed in 2/3 of the Gd–Gd pairs at 3.91 Å.", "This is the lowest state found from ten collinear starts. The list's distances and energies, per Gd, are from rougher runs with fewer k-points, on the structure relaxed from parallel spins. With the full k-points, and relaxed only where that promised a gain, this state lies 3.1 meV per Gd below parallel spins. Relaxing this order promised next to no gain, so its structure is the one to which the parallel start relaxed. The list leaves out further states, from −3.0 up.", "The ground state's band edges weren't searched for again with spin–orbit coupling, so its gap with that may be too wide."]}}